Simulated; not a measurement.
{"formula": "BP0.238As0.762O4", "space_group": "I-4", "property": "random alloy", "of": {"alloy": "BP1-xAsxO4", "x": 0.762}, "method": {"name": "r²SCAN on a special quasirandom cell of 126 atoms, at 0 K and without the entropy of mixing; the gap is HSE06's without spin–orbit coupling, self-consistent on one k-point, plus what a dense mesh adds in the end members, and with degenerate band edges averaged", "program": "The DFT code, and icet 4.0 for the arrangement", "known_error": "In our tests on 19 crystals other than halides to which it gave over 6 eV, HSE06 missed the measured gap, mostly an edge of absorption, by 0.65 eV on average, and was usually too narrow; in 15 alloys, mostly of tetrahedral semiconductors, its bowing was 0.2 eV off on average."}, "notes": ["In our tests two codes' mixing energies differed by up to 1.3 meV per atom, which here would be 0.04 eV in the interaction parameter.", "The distances are means over each shared site's 4 nearest atoms.", "Coordinates of k are in the reciprocal axes of the conventional cell."], "structure": {"cell": {"a": 4.454, "c": 6.779}, "sites": [["B", "2a", 0, 0, 0], [{"P": 0.238, "As": 0.762}, "2c", 0, 0.5, 0.25], ["O", "8g", 0.153, 0.2286, 0.1187]], "relaxed_in": "r²SCAN", "starting_structure": "one between the relaxed BPO4 and BAsO4, both begun in the structure of BPO4, which is a measured one from the Crystallography Open Database"}, "values": {"band_gap_eV": 7.08, "band_gap_with_spin_orbit_eV": 7.08, "gap_type": "indirect", "valence_top_at": "zone-boundary point k = (0.5, 0, 0.5)", "conduction_bottom_at": "Γ", "least_direct_gap_at_the_points_calculated_eV": 8.12, "bowing_at_this_x_eV": 2.31, "end_members_gaps_in_this_structure_eV": {"BPO4": 9.52, "BAsO4": 6.86}, "mixing_energy_meV_per_atom": 2.0, "interaction_parameter_eV_per_shared_site": 0.065, "formation_energy_eV_per_atom": -1.979, "density_g_per_cm3": 3.44, "volume_Å3_per_atom": 11.2, "volume_above_vegards_law_percent": 0.0, "mean_nearest_neighbour_distances_Å": {"P–O": 1.53, "As–O": 1.68}}, "ground_state": {"method": "r²SCAN", "program": "dft", "energy_above_hull_meV_per_atom": 2}, "notes_on_the_results": {"notes": ["The structure is the supercell's average, in BPO4's symmetry, and the atoms lie up to 0.19 Å from its sites. A learned potential took the relaxation's first steps, and DFT finished it.", "The formation energy is relative to α-rhombohedral B, black As (not its usual form), black P (measured enthalpies usually start from red P or else from white P, which lies higher) and O₂ molecules."]}, "run_times": {"this_property": ["r²SCAN single point, 2 runs (6 atoms): 6 s (576 k-points) and 7 s (144 k-points, spin-polarised) on 4 vCPUs (AMD EPYC).", "r²SCAN relaxation (6 atoms, 144 k-points, 6 steps): 7 s on 4 vCPUs (AMD EPYC).", "r²SCAN single point with band energies, 2 runs (6 atoms, 144 k-points): 6 s (bands at 126 k-points) and 6 s (bands at 21 k-points) on 4 vCPUs (AMD EPYC).", "The learned potential PET-MAD, first guess at the structure, which DFT may not use (6 atoms): 10 s on 4 vCPUs (AMD EPYC).", "r²SCAN single point, 4 runs (6 atoms): from 6 s (5×5×5 k-mesh, spin-polarised) to 8 s (168 k-points) on 4 vCPUs (AMD EPYC), summing to 29 s.", "r²SCAN relaxation (6 atoms, 5×5×5 k-mesh, 6 steps): 8 s on 4 vCPUs (AMD EPYC).", "r²SCAN relaxation (126 atoms, 2×2×2 k-mesh, 4 steps): 47 s on 16 vCPUs (AMD EPYC).", "r²SCAN single point with band energies, 5 runs (6 atoms): from 5 s (21 k-points, bands at 4 k-points) to 9 s (5×5×5 k-mesh, bands at 128 k-points) on 4 vCPUs (AMD EPYC), summing to 31 s.", "r²SCAN single point with band energies (126 atoms, 1 k-point, bands at 10 k-points): 44 s on 16 vCPUs (AMD EPYC).", "The learned potential PET-MAD, relaxations of the shaken end members, with the choice of their supercell (126 atoms): 86 s on 4 vCPUs (AMD EPYC).", "HSE06 single point with band energies, 4 runs (6 atoms, bands at 4 k-points): from 5 s (75 k-points) to 7 s (21 k-points) on 16 vCPUs (AMD EPYC), summing to 23 s.", "icet and the learned potential PET-MAD, search for a special quasirandom structure, and its relaxation to start DFT from (126 atoms): 65 s on 4 vCPUs (AMD EPYC).", "r²SCAN+SOC single point with band energies, 2 runs (6 atoms, 21 k-points, bands at 4 k-points): 6 to 8 s each on 4 vCPUs (AMD EPYC).", "HSE06 single point with unfolded bands (126 atoms, 1 k-point, bands at 4 k-points): 24 min on 16 vCPUs (AMD EPYC).", "Together these used 7.3 vCPU-hours.", "Its runs, timed or not, include those on its pure end members."]}}